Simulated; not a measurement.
{"formula": "SrNi2Ir3", "space_group": "P6/mmm", "property": "electric field gradients and quadrupole couplings", "method": {"name": "r²SCAN", "program": "our DFT code", "known_error": "These runs use's own PAW data, which differ from the ground state's."}, "notes": ["The gradients are for atoms at rest. Vzz is the tensor's principal value of largest size. A coupling is the size of eQVzz/h, for the isotope's tabulated quadrupole moment Q (Stone, IAEA, INDC(NDS)-0833, 2021).", "Spin–orbit coupling is left out, which can move the gradients at and beside Ir. In our tests it moved some heavy elements' by next to nothing, and Bi's in Bi₂Se₃ by over half."], "caution": "Some of these results are doubtful; see the notes after them.", "values": {"sites": {"Sr": {"Vzz_1e21_V_per_m2": 2.04, "asymmetry": 0.0, "isotope": "87Sr", "quadrupole_coupling_size_MHz": 15.0, "highest_NQR_line_MHz": 2.51}, "Ni": {"Vzz_1e21_V_per_m2": -0.96, "asymmetry": 0.0, "isotope": "61Ni", "quadrupole_coupling_size_MHz": 3.77, "highest_NQR_line_MHz": 1.88}, "Ir": {"Vzz_1e21_V_per_m2": -18.4, "asymmetry": 0.13, "Vzz_axis": "at right angles to c", "isotope": "191Ir", "quadrupole_coupling_size_MHz": 362, "highest_NQR_line_MHz": 182}}}, "structure": {"cell": {"a": 5.278, "c": 4.028}, "sites": [["Sr", "1a", 0, 0, 0], ["Ni", "2c", "1/3", "2/3", 0], ["Ir", "3g", 0.5, 0, 0.5]], "relaxed_in": "r²SCAN", "starting_structure": "a calculated one from the Open Quantum Materials Database"}, "ground_state": {"method": "r²SCAN", "program": "our DFT code", "energy_above_hull_meV_per_atom": 33, "magnetic_order": "none"}, "notes_on_the_results": {"notes": ["Among the atoms of Ir, Vzz lies along 3 different directions.", "By Löwdin's projections in our DFT code, Ir's d orbitals hold 7.97 electrons, and dxy + dx²−y² − (dxz + dyz)/2 − dz² is +0.27, with z along the axis of Vzz. These counts move charge from anions to cations, so they compare only between sites with like neighbours, and to about 0.03 electron. A positive imbalance makes Vzz more positive, but uneven p orbitals, which aren't counted, often outweigh it.", "The gradient at Ir is less sure than the known error says.", "The gradient at Ni is less sure than the known error says. In our repeats of gradients over 0.3 × 10²¹ V/m² that passed our other checks, our DFT code's and VASP's sizes differed by over a quarter at 17 of 48 sites of Ni, against 4% of the sites of most other elements.", "At Sr and Ni, a coarser mesh of k-points may change the gradient by up to a quarter, or by 0.04 × 10²¹ V/m² where it is small."]}, "run_times": {"this_property": ["Our DFT code, r²SCAN single point with electric field gradients (6 atoms, 5,120 k-points): 70 s on 4 vCPUs (Intel Xeon).", "Our DFT code, r²SCAN single point with electric field gradients on a coarser k-mesh as a check (6 atoms, 2,304 k-points): 19 s on 4 vCPUs (Intel Xeon).", "Our DFT code, r²SCAN single point (6 atoms, 1,200 k-points): 19 s on 4 vCPUs (AMD EPYC).", "Together these used 7.2 vCPU-minutes."]}}